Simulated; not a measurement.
{"formula": "RbMgVCl6", "space_group": "C2", "property": "band gap", "method": {"name": "HSE06, without phonons or spin–orbit coupling", "program": "dft", "known_error": "In our tests on 44 magnetic insulators of 3d metals, HSE06 missed the measured gap, mostly an edge of absorption, by 0.7 eV on average, and was usually too wide."}, "notes": ["Excitations within a partly filled d shell can absorb light far below this gap.", "Coordinates of k are in the reciprocal axes of the conventional cell.", "The remaining notes are on the crystal's structure and ground state.", "The crystal's structure is within 0.1 Å of space group P312.", "r²SCAN+U+rVV10 can choose the wrong magnetic order, or give one to a crystal that really has none.", "With a U, an order of the d orbitals can distort a crystal far more than it really does."], "caution": "The crystal's structure or ground state is in some doubt; see the notes after the results.", "values": {"band_gap_eV": 3.01, "gap_type": "direct", "valence_top_at": "zone-boundary point k = (0, 1, 0)", "conduction_bottom_at": "zone-boundary point k = (0, 1, 0)", "least_direct_gap_eV": 3.01, "sizes_of_the_largest_moments_within_atomic_spheres_μB": {"V": 1.75}}, "structure": {"cell": {"a": 6.334, "b": 10.97, "c": 7.238, "beta": 90.32}, "sites": [["Rb", "2a", 0, 0, 0], ["Mg", "2b", 0, 0.3332, 0.5], ["V", "2b", 0, 0.6675, 0.5], ["Cl", "4c", 0.1258, 0.5052, 0.6944], ["Cl", "4c", 0.1759, 0.8119, 0.6921], ["Cl", "4c", 0.1914, 0.1805, 0.6909]], "relaxed_in": "r²SCAN+U+rVV10 (U = 1 eV on V)", "starting_structure": "a calculated one from the Alexandria database"}, "ground_state": {"method": "r²SCAN+U+rVV10", "program": "dft", "energy_above_hull_meV_per_atom": 23, "band_gap_eV": 1.56, "magnetic_order": "ferromagnetic", "kind_of_order_is_decided_in_this_method": false}, "notes_on_the_results": {"notes": ["Both edges belong to the majority spin.", "The valence bands are as high at the zone-boundary point k = (0.5, 0.5, −0.5), to within 0.01 eV.", "The remaining notes are on the crystal's structure and ground state.", "The crystal's relaxation began in space group P312 with 9 atoms in the primitive cell, and didn't keep that symmetry.", "The magnetic order is undecided, since the lowest states are too close to rank with confidence.", "The gap depends on the order: in r²SCAN+U+rVV10 and on the same k-points, another state, with opposed spins and no net moment, has a gap that is 0.09 eV wider."]}, "run_times": {"this_property": ["HSE06 single point with band energies (9 atoms, 32 k-points, bands at 3 k-points, spin-polarised): 25 s on 16 vCPUs (AMD EPYC)."]}}